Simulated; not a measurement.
{"formula": "WTeO6", "space_group": "R-3", "property": "surface energy and band edges", "of": {"face": "(1 0 -1 1)", "termination": "half a plane of Te, with O at 0.61 Å beneath it as cut"}, "method": {"name": "r²SCAN on a slab, with HSE06 for the band edges that are marked so", "program": "dft", "known_error": "In our tests on ten faces, ionisation energies were on average 0.4 eV off in HSE06 and 0.8 in r²SCAN, and up to 1.1 and 1.7 too low (MgO), and seven faces' affinities 0.3 and 0.4 eV off on average, and up to 0.9 and 1.2; the surface energy is untested."}, "notes": ["The band edges are the crystal's own, and leave out the face's states in the gap.", "The cut leaves half of one plane on each side, and a face that ends in a whole plane can have very different values.", "The cut breaks 12.8 Te–O (1.90 Å) bonds per nm², for the two new faces together.", "The slab is bare and stoichiometric. A learned potential (PET-OMat) chose its cut and starting positions, from which r²SCAN relaxed it, with its middle held. A reconstruction may have been missed.", "The values leave out spin–orbit coupling.", "The remaining notes are on the crystal's structure and ground state.", "The gap in r²SCAN is typically 20 to 30% too narrow, by our tests."], "caution": "Some of these results are doubtful; see the notes after them.", "structure": {"cell": {"a": 5.069, "c": 13.114}, "sites": [["W", "3a", 0, 0, 0], ["Te", "3b", 0, 0, 0.5], ["O", "18f", 0.0003, 0.3964, 0.2504]], "relaxed_in": "r²SCAN", "starting_structure": "a calculated one from the Alexandria database", "slab": {"atoms": 80, "thickness_A": 20.8, "surface_cell": {"a": 5.26, "b": 8.89, "gamma": 92.4}}}, "values": {"surface_energy_J_per_m2": 1.02, "ionisation_energy_eV": 7.26, "electron_affinity_eV": 4.84, "ionisation_energy_hse06_eV": 8.06, "electron_affinity_hse06_eV": 4.67, "gap_at_face_eV": 1.56, "filled_surface_states_above_valence_top_eV": 0.87, "tensile_surface_stress_averaged_over_directions_N_per_m": -1.3, "outer_atoms_move_out_from_slab_middle_A": {"Te": -0.34}}, "ground_state": {"method": "r²SCAN", "program": "dft", "energy_above_hull_meV_per_atom": 22, "magnetic_order": "none"}, "notes_on_the_results": {"notes": ["Relaxing forms new O–O bonds of 1.48 Å.", "It moves O atoms by up to 1.1 Å, so the values are of a face that has rearranged, and may no longer end as it was cut."]}, "run_times": {"this_property": ["The learned potential PET-OMat, first guess at the structure, which DFT may not use (8 atoms): 8 s on 4 vCPUs (AMD EPYC).", "The learned potential PET-OMat, screening and relaxations of candidate slabs, 3 runs (at most 128 atoms): from 77 s (1 face) to 12 min (13 faces) on 16 vCPUs, summing to 15 min.", "r²SCAN relaxation in a fixed cell, 6 runs (cell with vacuum): from 20 s (24 atoms, 16 k-points, 9 steps) to 94 s (88 atoms, 8 k-points, 8 steps) on 16 vCPUs, summing to 4.7 min.", "r²SCAN single point, 7 runs (cell with vacuum): from 12 s (56 atoms, 3 k-points) to 65 s (48 atoms, 12 k-points) on 16 vCPUs (Intel Xeon), summing to 3.5 min.", "r²SCAN single point, 5 runs: from 6 s (8 atoms, 112 k-points) to 22 s (24 atoms, 16 k-points, cell with vacuum) on 4 vCPUs (Intel Xeon), summing to 71 s.", "r²SCAN single point with band energies, 3 runs (cell with vacuum): from 42 s (40 atoms, 16 k-points, bands at 38 k-points) to 2.1 min (88 atoms, 8 k-points, bands at 22 k-points) on 16 vCPUs (Intel Xeon), summing to 4.2 min.", "r²SCAN single point with band energies, 2 runs (8 atoms, bands at 1 k-point): 5 s (98 k-points) and 5 s (4×4×4 k-mesh) on 4 vCPUs (Intel Xeon).", "HSE06 single point with band energies (8 atoms, 98 k-points, bands at 1 k-point): 14 s on 16 vCPUs (Intel Xeon).", "HSE06 single point, 3 runs (cell with vacuum): from 15 s (24 atoms, 9 k-points) to 66 s (56 atoms, 3 k-points) on 16 vCPUs, summing to 2.0 min.", "Together these used 8.1 vCPU-hours.", "These runs were for 3 cuts of its faces together."]}}